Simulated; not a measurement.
{"formula": "K2SiCl6", "space_group": "Fm-3m", "property": "relaxed structure and formation energy", "method": {"name": "r²SCAN+rVV10", "program": "dft"}, "notes": ["A learned potential took the relaxation's first steps, and DFT finished it. No distortion of lower symmetry was looked for, except any that an order of spins or orbitals brings, so the crystal may be unstable against one.", "The hull is built from a list of measured and predicted phases of these elements, in the same method. Most of those were relaxed by a learned potential and then loosely by DFT, which in a few left the potential's cell as it was.", "The formation energy is relative to bcc K, diamond Si and Cl₂ molecules.", "The gap of a halide in r²SCAN+rVV10 is typically 25 to 35% too narrow, by our tests."], "caution": "Some of these results are doubtful; see the notes after them.", "structure": {"cell": {"a": 9.534}, "sites": [["K", "8c", 0.25, 0.25, 0.25], ["Si", "4a", 0, 0, 0], ["Cl", "24e", 0.2328, 0, 0]], "relaxed_in": "r²SCAN+rVV10", "before_relaxation": {"source": "a calculated one from the Alexandria database", "space_group": "Fm-3m", "cell": {"a": 9.863}, "sites": [["K", "8c", 0.25, 0.25, 0.25], ["Si", "4a", 0, 0, 0], ["Cl", "24e", 0.2268, 0, 0]]}}, "values": {"formation_energy_eV_per_atom": -1.826, "energy_above_hull_meV_per_atom": 24, "cohesive_energy_eV_per_atom": 3.44, "band_gap_eV": 3.41, "gap_is_direct": true, "least_direct_gap_eV": 3.41, "density_g_per_cm3": 2.44, "volume_Å3_per_atom": 24.07, "magnetic_order": "none", "dimensions_of_bonding": 3, "is_polar": false, "nearest_neighbours_Å": {"Si–Cl": 2.22, "K–Cl": 3.37}, "neighbours": {"K": "12 Cl at 3.37 Å [KCl₁₂ cuboctahedron]", "Si": "6 Cl at 2.22 Å [SiCl₆ octahedron]", "Cl": "1 Si at 2.22 Å and 4 K at 3.37 Å"}, "lowest_mixture_of_other_formulas": [{"formula": "SiCl4", "space_group": "P2_1/c", "share_of_atoms": 0.556, "formation_energy_eV_per_atom": -1.5, "structure_is_from": "the Materials Project"}, {"formula": "KCl", "space_group": "Fm-3m", "share_of_atoms": 0.444, "formation_energy_eV_per_atom": -2.288, "structure_is_from": "the Materials Project"}], "energy_above_that_mixture_meV_per_atom": 24}, "notes_on_the_results": {"notes": ["Another structure of this formula, one built by analogy with a form of K₂SnCl₆, in space group P2_1/c, is level with the crystal, and has nearly the same volume.", "The relaxed crystal is itself among the listed phases, one built by analogy with a form of K₂SnCl₆.", "No moments survive from a start with parallel spins.", "The band gap is direct, at Γ."], "on_the_method": {"known_error": "On compounds with a large volume per atom in our tests, it missed measured formation enthalpies by 0.06 eV per atom and volumes by 1.7% on average. Its competing phases and elements may have used any of our builds. Put on one zero, their energies agreed within 0.13 meV per atom in nine of ten, but about one magnetic run in fifty ended in another state."}}, "run_times": {"relaxation_and_ground_state": ["The learned potential PET-MAD, first guess at the structure, which DFT may not use (9 atoms): 9 s on 4 vCPUs (AMD EPYC).", "r²SCAN+rVV10 single point, 2 runs (9 atoms): 6 s (6×6×6 k-mesh) and 13 s (4×4×4 k-mesh, spin-polarised) on 4 vCPUs (Intel Xeon).", "r²SCAN+rVV10 relaxation (9 atoms, 4×4×4 k-mesh, 5 steps): 9 s on 4 vCPUs (Intel Xeon).", "r²SCAN+rVV10 single point with band energies, 2 runs (9 atoms, 4×4×4 k-mesh): 7 s (bands at 20 k-points) and 7 s (bands at 2 k-points) on 4 vCPUs (Intel Xeon).", "Together these used 3.4 vCPU-minutes."]}}